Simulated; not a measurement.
{"title": "Selective deposition: binding and first reactions of tBuCOOH [pivalic acid] on amorphous SiO₂ with 4.1 OH per nm²", "notation": "A star marks what is bound to the surface.", "series": [{"series": "Selective deposition: tBuCOOH [pivalic acid] on each surface", "what_changes": "the surface"}, {"series": "Selective deposition: each inhibitor on amorphous SiO₂ with 4.1 OH per nm²", "what_changes": "the inhibitor"}], "method": {"slab": "The slab was cut from a glass that the learned potential PET-MAD-S 1.6 quenched from the melt, and that r²SCAN+rVV10 relaxed to zero stress. Its lower part is held, and the cut bonds there are capped with H or OH. That potential chose which silanols to condense, and annealed the top, and r²SCAN+rVV10 then chose among several forms. For this record DFT relaxed all but the 34 held atoms of the slab's 101 (Si₂₉H₁₂O₆₀), in a periodic cell of 12.05 by 12.04 Å at 91° (1.45 nm²) that is 30 Å high.", "dft": "Plane-wave PAW DFT, with a cutoff of 540 eV (around which the plane waves fade out), the Γ point alone, Gaussian smearing of 0.01 eV and a dipole correction. Each gas is one molecule in a box, at the same cutoff. Structures were converged on r²SCAN+rVV10's own forces, to 0.03 eV/Å unless a doubt says otherwise, by our optimiser, in which a learned potential only chooses the next point. Each energy is then a single point with a search for lower electronic states, magnetic ones included. The values in HSE06-D3(BJ), optB88-vdW, rev-vdW-DF2 and ωB97M-V are such single points on r²SCAN+rVV10's structures, and not those methods' own minima or saddles.", "search_for_poses": "Poses of the whole molecule were proposed by the learned potential PET-MAD-S 1.6.0 and another learned potential, from 240 starts and by brief heating. DFT relaxed 6 of the lowest. The bound state is the lowest that stayed whole, of those and of the reactions' own starts, and a lower one may exist.", "search_for_reactions": "The sorts of reaction were chosen by rule, from the molecule's groups and the face's sites. Each was searched with the potential PET-MAD (PET-MAD-S 1.6, learned from r²SCAN without spin), with D3(BJ) added, from many docked starts at a few sites of each kind and from the lowest poses, by climbing from half-made bonds and by driving them. A second search with a learned potential proposed further paths. DFT followed the likeliest paths of the likeliest sorts, going by their tops and by how firmly their products are held. A product is its own path's, and a lower one may lie at another site. A saddle has a negative curvature in DFT, and was followed down on both sides. No barrier was searched for between the gas, the bound state and a path's own start. A lower path, or another reaction altogether, may exist.", "warnings": "The optimiser's points go through the program's interface for dynamics, which can warn of a trajectory's energy whenever the search jumps to an unrelated structure. A real change of electronic state at a given structure shows against its single point, and is then listed as a doubt.", "states": "All of these are r²SCAN+rVV10's, unless a key names another method. An atom's number is its place in the cell, and a bonded neighbour is any atom within about 1.3 times the sum of the covalent radii, which at a saddle can be a mere contact. Energies count from the surface before the step, with any arriving gas far away. An imaginary wavenumber is from DFT's curvature along a direction that the optimiser's model gave, so its size is a lower limit. A slab's gap and edges are those of the whole thin slab at its k-points, surface states and underside included, so they aren't the material's own. Where a molecule has no bound empty level, its LUMO is a state of its box. The dipole is the whole cell's, and is positive where its positive end is on top. Lists of vibrations hold the other atoms still, and so can give a smaller imaginary one. Positions are those of the molecule and the atoms that hold it, with the vacuum along +z."}, "known_errors": ["This method's transition states missed our check against measurements: r²SCAN+rVV10 put 18 of 19, mostly of small molecules on silicon and metals, lower against the gas than experiments do, and was off by 0.38 eV on average (76% of their mean size, or 3.7 decades in a rate at 250 °C), and rev-vdW-DF2 by 0.30 eV (59%). A second check judged r²SCAN+rVV10's mean errors by pass marks that we fixed beforehand. Its measurements are mostly of small molecules, and its desorptions mostly of weakly bound ones, near 200 K. The 55 free-energy barriers to desorption from metals were 22% off, mostly too high, which passes, but is no better than guessing one value for all (rev-vdW-DF2 was 30% off, mostly too low, and misses). Without Au and Ag r²SCAN+rVV10's error is 32%, which would miss. The 31 on bare oxides and graphite were 18% off, which passes (rev-vdW-DF2 was 29% off, and misses). The 20 prefactors of desorption were 1.5 decades off, mostly too high, which only just passes, but is no better than guessing one value for all. The 16 free-energy barriers to a first reaction on metals were 26% off, mostly too low, which misses (rev-vdW-DF2 was 26% off, mostly too low, and misses). The 14 free-energy barriers to a layer's decomposition on metals were 51% off, mostly too high, which misses, and is no better than guessing one value for all (rev-vdW-DF2 was 50% off, and misses). The worst was four times too high, in a perfect layer that left its fragments no free site, and 3 more layers gave no value. The 10 chances that a precursor reacts at a collision were 4.2 decades off, too high in 8, which misses, and is no better than guessing one value for all (rev-vdW-DF2 was 4.0 decades off, too high in 8, and misses). About half of those references are our estimates from the dose that saturates a face, whereas the calculation is for its best site. The 12 chances that H₂ or CH₄ reacts at a collision with a metal were 1.6 decades off, too high in 12, which passes (rev-vdW-DF2 was 1.0 decades off, too high in 10, and passes). The 43 full layers' densities were 27% off, which misses. On metals the outcome was right for 42 of 43 molecules that react on heating, and 18 of 27 that leave whole, which misses. Another 5 of its slowest cases hadn't ended. No rate was checked for a precursor of Mo, Ru or Hf, on a native oxide, or for any precursor on a layer.", "In r²SCAN+rVV10, 39 bound states moved by 0.02 eV on average (1% of the binding), and by 0.2 eV at most. The tops of 34 fastest reactions moved by 0.11 eV (11% of the barrier): four were lower by 0.1 to 0.5 eV, and three were higher, the worst by 0.8 and 1.2 eV. Once a slower reaction's top fell by 0.5 eV, which made it the fastest. Both searches share their potentials and their rules for sites, so they can miss the same path.", "Outside the rates, energies are electronic ones, extrapolated to no smearing, with no zero-point, thermal or entropy terms and no spin–orbit coupling. They hold for this slab and coverage, and the slab's size wasn't varied for this case.", "The face is one ideal slab, without steps, defects or impurities other than any that its description names, and it carries one such molecule in each cell.", "These are calculated steps on ideal slabs, and no forecast of whether or where a film grows, even where the methods agree. A rule that we built on such steps called 22 of 50 published cases of selective deposition rightly (44%), where always saying “no selectivity” gets 25.", "The SiO₂ slab isn't in its lowest form. The values here count from the slab as it was prepared, unless they say otherwise."], "doubts": ["This is one patch of 1.5 nm² of one glass, whose sites differ from each other and from other patches'. It has strained small rings, and hollows about 5 Å deep."], "binding": {"value": {"quantity": "adsorption energy, which is negative where it binds. With its sign turned it's the barrier to desorption, if none lies in the way of adsorption", "eV": {"r²SCAN+rVV10": -1.32, "HSE06-D3(BJ)": -1.36, "optB88-vdW": -1.47, "rev-vdW-DF2": -1.24, "ωB97M-V": -1.3}, "agreement": "The slab's 5 methods with dispersion agree on the sign, and span 0.23 eV, or 17% of r²SCAN+rVV10's value."}, "relaxed_poses_above_the_lowest_in_r²SCAN+rVV10_eV": "0.00, 0.00, 0.00, 0.12, 0.14, 0.15. These are the relaxations' own energies, before any search for a lower magnetic state.", "held_by": "2 hydrogen bonds between its O and the face's H and 1 hydrogen bond between its H and the face's O", "shortest_distances_Å": {"its O to the face's H": 1.74, "its H to the face's O": 1.83}, "states": {"the surface alone": {"bonded_neighbours_Å": {"H93": "O92 0.96", "H101": "O100 0.96"}, "bader_charges_e": {"H93": 0.61, "H101": 0.62}, "gap_eV": {"r²SCAN+rVV10": 6.22, "HSE06-D3(BJ)": 7.34}, "band_edges_from_the_vacuum_eV": {"r²SCAN+rVV10": {"highest_filled": -8.15, "lowest_empty": -1.93}, "HSE06-D3(BJ)": {"highest_filled": -9.09, "lowest_empty": -1.75}}, "dipole_e_Å": -0.49}, "the free molecule": {"bonded_neighbours_Å": {"O107": "C106 1.20"}, "bader_charges_e": {"O107": -1.23}, "homo_lumo_gap_eV": {"r²SCAN+rVV10": 5.91, "HSE06-D3(BJ)": 7.02}}, "the bound molecule": {"bonded_neighbours_Å": {"H93": "O92 0.98", "H101": "O100 0.98", "O107": "C106 1.23"}, "bader_charges_e": {"H93": 0.64, "H101": 0.67, "O107": -1.26, "sum over the atoms from the gas": 0.04}, "gap_eV": {"r²SCAN+rVV10": 5.86, "HSE06-D3(BJ)": 6.94}, "dipole_e_Å": -0.56}}, "vibrations": {"method": "r²SCAN+rVV10, harmonic, with imaginary wavenumbers written as negative", "moving_atoms": "C5H12O3", "zero_point_energy_less_the_reactants_eV": 0.08, "wavenumbers_per_cm": [3472, 3374, 3317, 3136, 3125, 3118, 3112, 3106, 3106, 3039, 3030, 3027, 1679, 1517, 1494, 1492, 1479, 1475, 1467, 1441, 1413, 1387, 1383, 1313, 1239, 1216, 1210, 1092, 1046, 1043, 1005, 968, 955, 941, 877, 840, 774, 762, 745, 689, 670, 591, 529, 373, 371, 361, 304, 296, 275, 257, 254, 244, 205, 131, 100, 86, 65, 55, 47, 36]}, "positions_Å": "O92 11.32 0.84 15.73; H93 11.50 1.77 16.00; O100 11.13 5.31 15.85; H101 11.84 4.64 15.94; C102 15.87 2.81 17.35; C103 15.13 3.43 16.15; C104 16.00 3.30 14.89; C105 14.81 4.90 16.42; C106 13.84 2.66 15.95; O107 12.71 3.14 16.05; O108 14.03 1.37 15.70; H109 16.13 1.77 17.14; H110 15.26 2.85 18.25; H111 16.79 3.36 17.52; H112 16.95 3.82 15.07; H113 16.22 2.25 14.67; H114 15.52 3.75 14.02; H115 14.20 5.02 17.31; H116 15.75 5.44 16.57; H117 14.30 5.36 15.58; H118 13.15 0.94 15.64"}, "reactions": [{"sort": "condensation of its O–H with the face's O–H group", "equation": "OH* + tBuCOOH → O₂CtBu* + H₂O", "reacting_bonds": {"where_the_path's_search_began": "in place of an OH bonded to one Si, with the acid's other O binding", "bonds_to_form": ["H118–O92", "Si71–O107"], "bonds_to_break": ["O108–H118", "Si71–O92"]}, "outcome": "One saddle was found on the path. The product has a lower form, which DFT relaxed from another start, and the way to it wasn't calculated.", "doubts": ["Some of these results are doubtful; see the notes after them."], "values": [{"quantity": "barrier, from the bound molecule to the highest saddle", "eV": {"r²SCAN+rVV10": 1.21, "HSE06-D3(BJ)": 1.27, "optB88-vdW": 1.25, "rev-vdW-DF2": 1.19, "ωB97M-V": 1.22}, "agreement": "The slab's 5 methods with dispersion span 0.08 eV, or 7% of r²SCAN+rVV10's value."}, {"quantity": "energy of the highest saddle, from the reactants apart", "eV": {"r²SCAN+rVV10": -0.11, "HSE06-D3(BJ)": -0.1, "optB88-vdW": -0.22, "rev-vdW-DF2": -0.04, "ωB97M-V": -0.08}, "agreement": "The slab's 5 methods with dispersion agree on the sign, and span 0.18 eV, or 164% of r²SCAN+rVV10's value."}, {"quantity": "reaction energy with all the products on the surface, from the reactants apart", "eV": {"r²SCAN+rVV10": -0.46, "HSE06-D3(BJ)": -0.43, "optB88-vdW": -0.58, "rev-vdW-DF2": -0.36, "ωB97M-V": -0.51}, "agreement": "The slab's 5 methods with dispersion agree on the sign, and span 0.22 eV, or 48% of r²SCAN+rVV10's value."}, {"quantity": "reaction energy with the by-product in the gas, from the reactants apart", "eV": {"r²SCAN+rVV10": -0.14, "HSE06-D3(BJ)": -0.16, "optB88-vdW": -0.25, "rev-vdW-DF2": -0.07, "ωB97M-V": -0.2}, "agreement": "The slab's 5 methods with dispersion agree on the sign, and span 0.18 eV, or 129% of r²SCAN+rVV10's value."}, {"quantity": "the same, with the product in its settled form", "eV": {"r²SCAN+rVV10": -0.32, "HSE06-D3(BJ)": -0.36, "optB88-vdW": -0.41, "rev-vdW-DF2": -0.26, "ωB97M-V": -0.37}, "agreement": "The slab's 5 methods with dispersion agree on the sign, and span 0.15 eV, or 47% of r²SCAN+rVV10's value."}, {"quantity": "desorption energy of the by-product, which includes the surface's relaxation afterwards, with no barrier searched for", "eV": {"r²SCAN+rVV10": 0.33, "HSE06-D3(BJ)": 0.28, "optB88-vdW": 0.33, "rev-vdW-DF2": 0.28, "ωB97M-V": 0.3}, "agreement": "The slab's 5 methods with dispersion agree on the sign, and span 0.05 eV, or 15% of r²SCAN+rVV10's value."}], "notes": ["Where two minima follow each other on the path, the saddle between them wasn't located. They can differ in conformation or in bonding."], "states": [{"state": "the path's start", "is": "a minimum", "energy_eV": -1.32, "lengths_Å": {"H118–O92": 1.82, "Si71–O107": 3.77, "O108–H118": 0.99, "Si71–O92": 1.63}, "bonded_neighbours_Å": {"Si71": "O78 1.61, O65 1.61, O92 1.63, O66 1.64", "O92": "H93 0.98, Si71 1.63", "O107": "C106 1.23", "O108": "H118 0.99, C106 1.32", "H118": "O108 0.99"}, "bader_charges_e": {"Si71": 3.35, "O92": -1.47, "O107": -1.27, "O108": -1.19, "H118": 0.63, "sum over the atoms from the gas": 0.03}, "gap_eV": {"r²SCAN+rVV10": 5.84, "HSE06-D3(BJ)": 6.92}, "dipole_e_Å": -0.56}, {"state": "the saddle", "is": "a saddle", "energy_eV": -0.11, "lengths_Å": {"H118–O92": 1.47, "Si71–O107": 1.99, "O108–H118": 1.03, "Si71–O92": 1.71}, "angles_deg": {"O108–H118–O92": 151, "Si71–O92–H118": 115, "O92–Si71–O107": 81}, "imaginary_wavenumber_per_cm": 55, "bonded_neighbours_Å": {"Si71": "O65 1.66, O66 1.66, O78 1.67, O92 1.71, O107 1.99", "O92": "H93 0.96, Si71 1.71", "O107": "C106 1.26, Si71 1.99", "O108": "H118 1.03, C106 1.29", "H118": "O108 1.03"}, "bader_charges_e": {"Si71": 3.35, "O92": -1.4, "O107": -1.32, "O108": -1.22, "H118": 0.66}, "gap_eV": {"r²SCAN+rVV10": 5.5, "HSE06-D3(BJ)": 6.85}, "dipole_e_Å": -0.17}, {"state": "intermediate 1", "is": "a minimum", "energy_eV": -0.51, "lengths_Å": {"H118–O92": 0.98, "Si71–O107": 1.69, "O108–H118": 1.84, "Si71–O92": 2.02}}, {"state": "the path's end", "is": "a minimum", "energy_eV": -0.46, "lengths_Å": {"H118–O92": 0.96, "Si71–O107": 1.65, "O108–H118": 2.23, "Si71–O92": 2.64}, "bonded_neighbours_Å": {"Si71": "O78 1.60, O65 1.63, O66 1.64, O107 1.65", "O92": "H118 0.96, H93 0.97", "O107": "C106 1.35, Si71 1.65", "O108": "C106 1.21", "H118": "O92 0.96"}, "bader_charges_e": {"Si71": 3.36, "O92": -1.18, "O107": -1.42, "O108": -1.24, "H118": 0.59}, "gap_eV": {"r²SCAN+rVV10": 5.19, "HSE06-D3(BJ)": 6.3}, "dipole_e_Å": -0.52}, {"state": "the surface after the step", "is": "a minimum", "lengths_Å": {"Si71–O107": 1.65}, "bonded_neighbours_Å": {"Si71": "O78 1.60, O65 1.61, O66 1.63, O107 1.65", "O107": "C106 1.36, Si71 1.65", "O108": "C106 1.21"}, "bader_charges_e": {"Si71": 3.35, "O107": -1.42, "O108": -1.23}, "gap_eV": {"r²SCAN+rVV10": 5.49, "HSE06-D3(BJ)": 6.59}, "band_edges_from_the_vacuum_eV": {"r²SCAN+rVV10": {"highest_filled": -7.23, "lowest_empty": -1.74}, "HSE06-D3(BJ)": {"highest_filled": -8.11, "lowest_empty": -1.52}}, "dipole_e_Å": -0.37}, {"state": "the leaving gas", "is": "a molecule of H₂O", "lengths_Å": {"H118–O92": 0.96}, "bonded_neighbours_Å": {"O92": "H93 0.96, H118 0.96", "H118": "O92 0.96"}, "bader_charges_e": {"O92": -1.14, "H118": 0.57}, "homo_lumo_gap_eV": {"r²SCAN+rVV10": 7.22, "HSE06-D3(BJ)": 7.97}}, {"state": "the settled product", "bonded_neighbours_Å": {"Si71": "O78 1.61, O65 1.61, O66 1.63, O107 1.65", "O107": "C106 1.35, Si71 1.65", "O108": "C106 1.21"}, "bader_charges_e": {"Si71": 3.35, "O107": -1.42, "O108": -1.25}, "gap_eV": {"r²SCAN+rVV10": 5.73, "HSE06-D3(BJ)": 6.82}, "dipole_e_Å": -0.46}], "vibrations_at_its_top": {"method": "r²SCAN+rVV10, harmonic, with imaginary wavenumbers written as negative", "moving_atoms": "C5H12O5Si", "zero_point_energy_less_the_reactants_eV": 0.04, "wavenumbers_per_cm": [3840, 3478, 3135, 3133, 3119, 3116, 3110, 3097, 3041, 3037, 3021, 2641, 1647, 1518, 1494, 1490, 1479, 1477, 1465, 1462, 1426, 1392, 1386, 1364, 1249, 1238, 1205, 1050, 1035, 1030, 1015, 1006, 1002, 962, 954, 939, 883, 793, 788, 786, 761, 746, 622, 604, 569, 529, 464, 459, 387, 383, 377, 360, 343, 321, 292, 278, 273, 260, 249, 211, 198, 190, 149, 108, 87, 70, 51, 30, -32]}, "positions_Å": {"the saddle": "O65 10.67 1.76 13.47; O66 10.62 -0.84 13.92; Si71 10.33 0.63 14.63; O78 8.70 1.00 14.67; O92 10.25 0.15 16.27; H93 9.35 0.01 16.57; C102 14.66 2.42 15.40; C103 14.10 1.65 16.58; C104 13.59 2.65 17.65; C105 15.17 0.75 17.21; C106 12.87 0.85 16.22; O107 12.17 1.15 15.21; O108 12.53 -0.07 17.06; H109 13.91 3.03 14.91; H110 15.08 1.74 14.65; H111 15.47 3.06 15.74; H112 14.43 3.27 17.96; H113 12.81 3.30 17.26; H114 13.20 2.13 18.53; H115 15.51 0.00 16.50; H116 16.03 1.36 17.48; H117 14.80 0.25 18.10; H118 11.53 -0.25 16.86", "the surface after the step": "O65 10.71 1.83 13.39; O66 10.52 -0.80 13.87; Si71 10.26 0.70 14.45; O78 8.74 0.99 14.85; C102 13.57 2.87 15.71; C103 13.26 1.74 16.72; C104 12.43 2.29 17.88; C105 14.57 1.12 17.21; C106 12.49 0.71 15.91; O107 11.16 1.00 15.80; O108 12.99 -0.23 15.34; H109 12.66 3.22 15.22; H110 14.25 2.53 14.93; H111 14.05 3.70 16.23; H112 13.02 3.02 18.43; H113 11.51 2.76 17.53; H114 12.15 1.49 18.57; H115 15.17 0.75 16.39; H116 15.15 1.88 17.74; H117 14.37 0.29 17.90"}, "notes_on_the_results": {"doubts": ["Si71–O92 parted between intermediate 1 and the path's end, where no saddle was located, so the saddles given are those of other parts of the step."]}}, {"sort": "scission of its O–H bond", "equation": "tBuCOOH → O₂CtBu* + H*, by O–H scission, opening one of the face's Si–O bonds", "reacting_bonds": {"where_the_path's_search_began": "with the molecule's H brought to an O atom bonded to two Si, and its O to a Si atom bonded to four O, across the bond between those", "bonds_to_form": ["H118–O89", "O107–Si62"], "bonds_to_break": ["O108–H118", "O89–Si62"]}, "outcome": "One saddle was found on the path. The product has a lower form, which a learned potential found and DFT relaxed, and the way to it wasn't calculated. The reaction energy is that form's.", "values": [{"quantity": "barrier, from the bound molecule to the highest saddle", "eV": {"r²SCAN+rVV10": 1.24, "HSE06-D3(BJ)": 1.33, "optB88-vdW": 1.46, "rev-vdW-DF2": 1.47, "ωB97M-V": 1.2}, "agreement": "The slab's 5 methods with dispersion span 0.27 eV, or 22% of r²SCAN+rVV10's value."}, {"quantity": "energy of the highest saddle, from the reactants apart", "eV": {"r²SCAN+rVV10": -0.08, "HSE06-D3(BJ)": -0.03, "optB88-vdW": -0.02, "rev-vdW-DF2": 0.23, "ωB97M-V": -0.1}, "agreement": "The slab's 5 methods with dispersion disagree on the sign, and span 0.33 eV, about a value near zero."}, {"quantity": "reaction energy with all the products on the surface, from the reactants apart", "eV": {"r²SCAN+rVV10": -0.81, "HSE06-D3(BJ)": -0.73, "optB88-vdW": -0.76, "rev-vdW-DF2": -0.44, "ωB97M-V": -0.87}, "agreement": "The slab's 5 methods with dispersion agree on the sign, and span 0.43 eV, or 53% of r²SCAN+rVV10's value."}], "states": [{"state": "the saddle", "is": "a saddle", "energy_eV": -0.08, "lengths_Å": {"H118–O89": 0.98, "O107–Si62": 1.65, "O108–H118": 2.22, "O89–Si62": 2.15}, "angles_deg": {"O108–H118–O89": 122, "Si62–O89–H118": 103, "O89–Si62–O107": 84}, "imaginary_wavenumber_per_cm": 50, "bonded_neighbours_Å": {"Si62": "O68 1.63, O56 1.63, O49 1.64, O107 1.65, O89 2.15", "O89": "H118 0.98, Si75 1.64, Si62 2.15", "O107": "C106 1.33, Si62 1.65", "O108": "C106 1.21", "H118": "O89 0.98"}, "bader_charges_e": {"Si62": 3.36, "O89": -1.5, "O107": -1.46, "O108": -1.24, "H118": 0.64, "sum over the atoms from the gas": -0.19}, "gap_eV": {"r²SCAN+rVV10": 5.37, "HSE06-D3(BJ)": 6.43}, "dipole_e_Å": -0.21}, {"state": "the settled product", "bonded_neighbours_Å": {"Si62": "O56 1.61, O68 1.62, O49 1.62, O107 1.63", "O89": "H118 0.96, Si75 1.63", "O107": "C106 1.35, Si62 1.63", "O108": "C106 1.21", "H118": "O89 0.96"}, "bader_charges_e": {"Si62": 3.36, "O89": -1.46, "O107": -1.45, "O108": -1.24, "H118": 0.63}, "gap_eV": {"r²SCAN+rVV10": 5.74, "HSE06-D3(BJ)": 6.98}, "dipole_e_Å": -0.21}]}], "rates": {"about": "Rates are by transition-state theory, from each named method's energies on r²SCAN+rVV10's structures, with a value for each temperature. The spread is the range of the methods' logarithms. rev-vdW-DF2 and optB88-vdW are close kin, so their agreement shows little. Gases are ideal, with their translation, rigid rotation, symmetry number and spin. Calculated vibrations are r²SCAN+rVV10's harmonic ones, of the whole molecule and of the surface's light atoms that it engages. A small imaginary one counts as real, and any under 50 cm⁻¹ is raised to that. Estimated vibrations come from a rule of ours, which turns a gas's rigid motions into soft vibrations and is fitted to calculated ones, so their prefactors are only typical ones. On 919 calculated states, most of them outside that fit, it misses the free energy's thermal part by 12% on average (about 13-fold in a rate at 280 °C), and by far more with bulky ligands, so it's shifted to match a like calculated state where there is one. Every site is taken to cover 0.2 nm², to match the calculated one, to ignore its neighbours and to trap each molecule that strikes it while it's empty. Desorption follows from that by detailed balance. “At once” marks a constant over kT/h, about 10¹³ s⁻¹, where this theory fails and no spread is given. A reaction's rate is how fast an unreacted site is converted for good, if that were its only reaction. A product can fall back until its by-product leaves, or until a further step uses it up, which is assumed to take a second. Only the time that a site spends unreacted is counted, so a rate can exceed that step's. The rate includes the wait for a molecule, so it can't exceed the collisions, and methods that all reach that limit may still differ on the barrier. Tunnelling, other conformers and a weakly bound molecule's free gliding are left out, so the spread isn't the whole error. These are single steps on an ideal face, and not rates of growth.", "celsius": [150, 250, 350, 450], "gas_pressure_Pa": 10, "log10_collisions_with_a_site_per_second": [4.4, 4.4, 4.3, 4.3], "the_whole_molecule": {"vibrations": "calculated", "entropy_of_adsorption_J_per_mol_K_at_250_C_and_1_bar": -201, "desorption": {"log10_prefactor_per_second_at_250_C": 18.7, "arrhenius_activation_energy_eV_at_250_C": {"r²SCAN+rVV10": 1.22, "rev-vdW-DF2": 1.13, "optB88-vdW": 1.37, "HSE06-D3(BJ)": 1.26, "ωB97M-V": 1.2}, "log10_rate_constant_per_second": {"r²SCAN+rVV10": [4.1, 6.9, 8.8, 10.1], "rev-vdW-DF2": [5.1, 7.7, 9.5, 10.7], "optB88-vdW": [2.3, 5.4, 7.6, 9.1], "HSE06-D3(BJ)": [3.6, 6.5, 8.5, 9.8], "ωB97M-V": [4.4, 7.1, 8.9, 10.3], "spread": [2.8, 2.3, 1.9, 1.6]}}, "log10_share_of_sites_taken_if_it_did_not_react": {"r²SCAN+rVV10": [-0.2, -2.6, -4.5, -5.9], "rev-vdW-DF2": [-0.8, -3.4, -5.2, -6.4], "optB88-vdW": [0.0, -1.1, -3.2, -4.8], "HSE06-D3(BJ)": [-0.1, -2.2, -4.1, -5.6], "ωB97M-V": [-0.3, -2.7, -4.6, -6.0], "spread": [0.8, 2.3, 2.0, 1.6]}}, "reactions": [{"equation": "OH* + tBuCOOH → O₂CtBu* + H₂O", "vibrations": "calculated", "over_its_transition_state_from_the_bound_molecule": {"log10_prefactor_per_second_at_250_C": 12.5, "arrhenius_activation_energy_eV_at_250_C": {"r²SCAN+rVV10": 1.19, "rev-vdW-DF2": 1.17, "optB88-vdW": 1.23, "HSE06-D3(BJ)": 1.24, "ωB97M-V": 1.2}, "log10_rate_constant_per_second": {"r²SCAN+rVV10": [-1.7, 1.0, 2.9, 4.2], "rev-vdW-DF2": [-1.5, 1.2, 3.0, 4.3], "optB88-vdW": [-2.2, 0.6, 2.5, 3.9], "HSE06-D3(BJ)": [-2.3, 0.5, 2.4, 3.8], "ωB97M-V": [-1.8, 0.9, 2.8, 4.1], "spread": [0.8, 0.7, 0.6, 0.5]}}, "log10_reverse_rate_constant_per_second": {"r²SCAN+rVV10": [7.0, 7.7, 8.2, 8.6], "rev-vdW-DF2": [7.4, 8.1, 8.5, 8.8], "optB88-vdW": [6.9, 7.6, 8.2, 8.5], "HSE06-D3(BJ)": [7.1, 7.9, 8.3, 8.7], "ωB97M-V": [6.1, 7.0, 7.6, 8.1], "spread": [1.3, 1.1, 0.9, 0.7]}, "desorption_of_its_by_product": {"log10_rate_constant_per_second": {"r²SCAN+rVV10": [12.7, "at once", "at once", "at once"], "rev-vdW-DF2": ["at once", "at once", "at once", "at once"], "optB88-vdW": [12.7, "at once", "at once", "at once"], "HSE06-D3(BJ)": ["at once", "at once", "at once", "at once"], "ωB97M-V": ["at once", "at once", "at once", "at once"]}}, "log10_chance_that_a_colliding_molecule_reacts_before_it_leaves": {"r²SCAN+rVV10": [-5.8, -5.9, -5.9, -5.9], "rev-vdW-DF2": [-6.6, -6.6, -6.5, -6.4], "optB88-vdW": [-4.5, -4.8, -5.0, -5.2], "HSE06-D3(BJ)": [-6.0, -6.0, -6.0, -6.0], "ωB97M-V": [-6.2, -6.2, -6.2, -6.1], "spread": [2.1, 1.8, 1.5, 1.2]}, "log10_rate_per_site_per_second_if_it_were_the_only_reaction": {"r²SCAN+rVV10": [-1.9, -1.5, -1.6, -1.6], "rev-vdW-DF2": [-2.3, -2.2, -2.2, -2.1], "optB88-vdW": [-2.2, -0.5, -0.7, -0.9], "HSE06-D3(BJ)": [-2.4, -1.7, -1.7, -1.7], "ωB97M-V": [-2.1, -1.8, -1.8, -1.8], "spread": [0.5, 1.7, 1.5, 1.2]}}, {"equation": "tBuCOOH → O₂CtBu* + H*, by O–H scission, opening one of the face's Si–O bonds", "note": "By r²SCAN+rVV10 at 150 °C its product mostly falls back, so its rate rests on the assumed further step, and would be higher if that is quicker.", "vibrations": "calculated and estimated", "over_its_transition_state_from_the_bound_molecule": {"log10_prefactor_per_second_at_250_C": 12.5, "log10_rate_constant_per_second": {"r²SCAN+rVV10": [-2.1, 0.7, 2.6, 4.0], "rev-vdW-DF2": [-4.7, -1.5, 0.8, 2.4], "optB88-vdW": [-4.6, -1.4, 0.9, 2.5], "HSE06-D3(BJ)": [-3.1, -0.1, 1.9, 3.4], "ωB97M-V": [-1.6, 1.1, 2.9, 4.3], "spread": [3.1, 2.6, 2.1, 1.9]}}, "log10_rate_per_site_per_second_if_it_were_the_only_reaction": {"r²SCAN+rVV10": [-6.1, -7.5, -8.7, -9.6], "rev-vdW-DF2": [-10.1, -11.0, -11.6, -12.1], "optB88-vdW": [-8.3, -7.9, -9.0, -9.9], "HSE06-D3(BJ)": [-7.4, -8.2, -9.3, -10.1], "ωB97M-V": [-5.2, -6.9, -8.2, -9.1], "spread": [4.9, 4.1, 3.4, 3.0]}}]}, "run_times": ["placing of the adsorbate's starts, by geometry alone: 6 s on 4 vCPUs (Intel Xeon).", "relaxations with a learned potential, and not DFT, 2 runs (118 atoms): 1 to 41 s each on one shared H100.", "anneals by molecular dynamics, and relaxations with a learned potential, and not DFT, 3 runs (115 to 118 atoms): 23 to 40 s each on one shared H100.", "search for poses with the learned potential PET-MAD-S 1.6.0 and D3 (118 atoms): 1,223 s on 16 vCPUs (Intel Xeon).", "r²SCAN+rVV10 relaxation, with the learned potential PET-MAD choosing the steps, 14 runs (101 to 118 atoms): 36 to 95 s each on 16 vCPUs (AMD EPYC).", "r²SCAN+rVV10 single point, with a search for lower electronic states, 16 runs (101 to 118 atoms): 43 to 110 s each on 16 vCPUs (AMD EPYC, Intel Xeon).", "r²SCAN+rVV10 relaxation of a molecule in the DFT code, with the learned potential PET-MAD choosing the steps, 2 runs (3 to 17 atoms): 27 to 30 s each on 8 vCPUs (AMD EPYC).", "r²SCAN+rVV10 single point of a molecule in the DFT code, with a search for lower electronic states, 2 runs (3 to 17 atoms): 24 to 34 s each on 8 vCPUs (AMD EPYC).", "search for the step's paths with the learned potential PET-MAD and D3(BJ), 2 runs (118 atoms): 5,448 to 5,526 s each on 16 vCPUs (AMD EPYC).", "first guesses at the step's saddles with the learned potential PET-MAD and D3(BJ), 2 runs (118 atoms): 430 to 751 s each on 16 vCPUs (AMD EPYC).", "searches for saddles and their ends with a learned potential, and not DFT, 6 runs (118 atoms): 57 to 406 s each on one shared H100.", "turning groups about their bonds, with no energies, 2 runs: 2 s each on 4 vCPUs (AMD EPYC, Intel Xeon).", "checks of the proposed structures with the learned potential PET-MAD and D3(BJ), 2 runs (118 atoms): 236 to 337 s each on 8 vCPUs (AMD EPYC, Intel Xeon).", "r²SCAN+rVV10 search for saddles and their ends in the DFT code, with the learned potential PET-MAD choosing the steps, 2 runs (118 atoms): 1,872 to 2,070 s each on 16 vCPUs (Intel Xeon).", "rev-vdW-DF2 single point, with a search for lower electronic states, 4 runs (101 to 118 atoms): 30 to 74 s each on 16 vCPUs (AMD EPYC, Intel Xeon).", "optB88-vdW single point, with a search for lower electronic states, 4 runs (101 to 118 atoms): 28 to 63 s each on 16 vCPUs (AMD EPYC, Intel Xeon).", "HSE06-D3(BJ) single point, with a search for lower electronic states, 3 runs (101 to 118 atoms): 15 to 18 s each on one H200.", "ωB97M-V single point, with a search for lower electronic states, 3 runs (101 to 118 atoms): 24 to 32 s each on one H200.", "rev-vdW-DF2 single point of a molecule in the DFT code, with a search for lower electronic states, 2 runs (3 to 17 atoms): 20 to 23 s each on 8 vCPUs (AMD EPYC, Intel Xeon).", "optB88-vdW single point of a molecule in the DFT code, with a search for lower electronic states, 2 runs (3 to 17 atoms): 17 to 22 s each on 8 vCPUs (AMD EPYC).", "HSE06-D3(BJ) single point of a molecule in the DFT code, with a search for lower electronic states, 2 runs (3 to 17 atoms): 17 to 40 s each on 8 vCPUs (AMD EPYC).", "ωB97M-V single point of a molecule in the DFT code, with a search for lower electronic states, 2 runs (3 to 17 atoms): 50 to 104 s each on 8 vCPUs (AMD EPYC).", "rev-vdW-DF2 single points on 3 structures in the DFT code, with a search for lower electronic states (118 atoms): 197 s on 16 vCPUs (AMD EPYC).", "optB88-vdW single points on 3 structures in the DFT code, with a search for lower electronic states (118 atoms): 186 s on 16 vCPUs (AMD EPYC).", "HSE06-D3(BJ) single points on 3 structures in the DFT code, with a search for lower electronic states (118 atoms): 37 s on one H200.", "ωB97M-V single points on 3 structures in the DFT code, with a search for lower electronic states (118 atoms): 74 s on one H200.", "rev-vdW-DF2 single points on 4 structures in the DFT code, with a search for lower electronic states (118 atoms): 250 s on 16 vCPUs (AMD EPYC).", "optB88-vdW single points on 4 structures in the DFT code, with a search for lower electronic states (118 atoms): 220 s on 16 vCPUs (AMD EPYC).", "HSE06-D3(BJ) single points on 4 structures in the DFT code, with a search for lower electronic states (118 atoms): 56 s on one H100.", "ωB97M-V single points on 4 structures in the DFT code, with a search for lower electronic states (118 atoms): 105 s on one H200.", "r²SCAN+rVV10 force constants by finite differences in the DFT code, 12 runs (101 to 118 atoms): 136 to 893 s each on 16 vCPUs (AMD EPYC).", "r²SCAN+rVV10 force constants by finite differences in the DFT code, 2 runs (3 to 17 atoms): 54 to 604 s each on 8 vCPUs (AMD EPYC).", "HSE06-D3(BJ) single point, with a search for lower electronic states (115 atoms): 307 s on 16 vCPUs (Intel Xeon).", "ωB97M-V single point, with a search for lower electronic states (115 atoms): 654 s on 16 vCPUs (AMD EPYC)."]}